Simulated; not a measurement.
{"reaction": "Pb(NEt2)4 → Pb(NEt2)3 + NEt2", "what": "Loss of NEt2 from tetrakis(diethylamido)lead as a radical, in the gas", "ligands": {"NEt2": "diethylamido"}, "about": "Each species is calculated as one uncharged molecule in vacuum, in its lowest form found, whatever its form in a real solid, liquid or vapour. Molecules are chosen to fill series, and some have never been made.", "series": ["Loss of NEt2 from M(NEt2)4 as a radical, in the gas", "Loss of X from PbX4 as a radical, in the gas"], "method": {"program": "The DFT code, in Gaussian basis sets, with all electrons and scalar relativity (X2C).", "structures": "Shapes, conformers and spins were searched with the learned potential OrbMol-v2. The lowest few of each spin were then relaxed in PBE0-D3(BJ), which also gave the harmonic vibrations. That used x2c-TZVPPall on C and H, and the energies' basis on other atoms.", "energies": "Single points on those structures, each with a search for lower electronic states, in x2c-TZVPPall (quadruple zeta from K on) with added diffuse functions, and with no counterpoise correction. Open shells are unrestricted, and so is a singlet where that lowers it. Each species has the spin that is lowest in ωB97M-V, which is the main method. ωB97M(2) is a double hybrid.", "thermal_terms": "An ideal gas at 1 bar, of rigid rotors with PBE0-D3(BJ)'s unscaled harmonic vibrations. The entropy of modes under about 100 cm⁻¹ is damped by Grimme's formula. Only one conformer counts, so entropies and free energies of floppy molecules are rough. All the methods share these terms, and the spin–orbit shift.", "charges_and_bond_orders": "Intrinsic charges and spin populations come from the DFT code's own form of intrinsic atomic orbitals, and bond orders are Wiberg–Mayer indices in similar orbitals.", "spin_orbit_coupling": "Its shift is that of self-consistent two-component PBE0, in a triple-zeta basis with spin–orbit core potentials on heavy atoms. A light degenerate radical has its first-order lowering instead, and a free F, Cl or Br atom has its hydride's shift plus that lowering (an atom's from the DFT code's built-in PBE atom)."}, "check_against_measurements": "This reaction counts as unchecked, as the check had too few cases like it. On 36 measured main-group bond enthalpies (nearly all to H, halogens or alkyls, and none of them to Ga or In), ωB97M-V is off by a mean of 10 kJ/mol (3.1%), and passes the marks that were set beforehand.", "check_of_the_search": "Of 139 random reactions that were searched again, with 2.5 times the effort and other random starts, 0 of 263 species and 2 of 32 saddles came out over 4 kJ/mol lower. The largest fall in a barrier was 41 kJ/mol (13%). The reaction enthalpies moved by a mean of 0.1 kJ/mol (0.04%). That leaves out 1 whose repeat hadn't ended.", "products_less_reactants": {"enthalpy_at_298_K_kJ_per_mol": {"ωB97M-V": 126.3, "PBE0-D3(BJ)": 90.8, "r²SCAN-D4": 62.0, "ωB97M(2)": 131.4}, "agreement": "The 4 values agree on its sign. They span 69 kJ/mol, or 55% of ωB97M-V's.", "its_parts_kJ_per_mol": {"ωB97M-V electronic energy": 139.7, "spin–orbit shift": 2.0, "PBE0-D3(BJ) zero-point energy": -17.5, "heating to 298 K": 2.2}, "PBE0-D3(BJ)_entropy_at_298_K_J_per_mol_K": 220, "ωB97M-V_Gibbs_energy_at_1_bar_kJ_per_mol": {"298 K": 61, "500 K": 15, "700 K": -29}, "D3(BJ)_dispersion's_part_of_PBE0's_value_kJ_per_mol": 36.1}, "the_broken_bond_in_PBE0-D3(BJ)": {"ligand": "NEt2", "distances_Å": {"Pb–N": 2.16}, "bond_order": 0.73, "relaxed_force_constant_N_per_m": 180, "ligand's_intrinsic_charge_e": -0.31, "ligand's_Bader_charge_e": -0.43, "electronic_energy_to_part_the_unrelaxed_fragments_kJ_per_mol": 174, "their_relaxation_afterwards_kJ_per_mol": {"the rest": -62, "the ligand": -9}}, "ceilings_on_the_rate": {"method": "A rough ceiling, as no path was searched: the equilibrium constant, times the rate at which the two products would rejoin if every collision of hard spheres 5 Å across did so, and at most kT/h. A barrier to rejoining, a change of spin or the need to line up makes the real rate lower, perhaps by powers of ten. It's the forward rate alone, in the high-pressure limit, so a small molecule at a reactor's pressure can be far slower, and a surface far faster. The rates aren't checked against measurements, and an error of 10 kJ/mol changes one 8-fold at 300 °C. The methods share their entropies, whose error can be tenfold too, and isn't in the spread.", "200 °C": {"log10_of_the_rate_per_s": {"ωB97M-V": 7.3, "PBE0-D3(BJ)": 11.2, "r²SCAN-D4": 13.0, "ωB97M(2)": 6.8}, "spread_across_methods_in_powers_of_ten": 6.2, "at the cap that kT/h sets": ["r²SCAN-D4"], "in_ωB97M-V": {"set_by": "the products' parting", "ΔH_kJ_per_mol": 125, "log10_of_the_prefactor_of_exp(−ΔH/RT)_per_s": 21.1}}, "300 °C": {"log10_of_the_rate_per_s": {"ωB97M-V": 9.7, "PBE0-D3(BJ)": 13.0, "r²SCAN-D4": 13.1, "ωB97M(2)": 9.3}, "spread_across_methods_in_powers_of_ten": 3.8, "at the cap that kT/h sets": ["r²SCAN-D4"], "in_ωB97M-V": {"set_by": "the products' parting", "ΔH_kJ_per_mol": 124, "log10_of_the_prefactor_of_exp(−ΔH/RT)_per_s": 21.1}}, "400 °C": {"log10_of_the_rate_per_s": {"ωB97M-V": 11.4, "PBE0-D3(BJ)": 13.1, "r²SCAN-D4": 13.1, "ωB97M(2)": 11.0}, "spread_across_methods_in_powers_of_ten": 2.1, "at the cap that kT/h sets": ["PBE0-D3(BJ)", "r²SCAN-D4"], "in_ωB97M-V": {"set_by": "the products' parting", "ΔH_kJ_per_mol": 123, "log10_of_the_prefactor_of_exp(−ΔH/RT)_per_s": 21.0}}}, "species": [{"species": "Pb(NEt2)4", "name": "tetrakis(diethylamido)lead", "formula": "C16H40N4Pb", "spin": "singlet", "starts_relaxed": {"by the learned potential": 56, "by DFT, until clearly higher": 2}, "in_PBE0-D3(BJ)": {"bonds_to_the_centre": [{"ligand": "NEt2", "count": 4, "distances_Å": {"Pb–N": 2.153}, "bond_order": 0.75, "relaxed_force_constant_N_per_m": 182, "ligand's_intrinsic_charge_e": -0.31}], "angles_degrees": {"N–Pb–N": [100, 107, 108, 109, 114, 118]}, "centre's_charge_e": {"intrinsic": 1.21, "Bader": 1.68}, "dipole_moment_D": 0.3, "highest_filled_level_eV": -5.54, "orbital_gap_eV": 4.19, "zero_point_energy_kJ_per_mol": 1453.5, "entropy_at_298_K_J_per_mol_K": 802, "strongest_harmonic_infrared_bands_[cm⁻¹,km/mol]": [[1066, 147], [2947, 306], [2955, 183], [3043, 130], [3129, 138]], "atoms_Å": "Pb 0.000 0.000 0.000; C -2.239 -0.500 3.643; C -0.993 -0.716 2.798; N -1.315 -0.969 1.403; C -1.620 -2.362 1.154; C -2.085 -2.634 -0.260; H -2.797 0.366 3.281; H -1.971 -0.326 4.689; H -2.905 -1.364 3.610; H -0.404 -1.545 3.222; H -0.359 0.171 2.872; H -0.768 -3.020 1.396; H -2.424 -2.660 1.840; H -2.279 -3.699 -0.399; H -3.001 -2.087 -0.485; H -1.335 -2.345 -1.003; C 0.710 1.570 -2.927; C -0.685 1.783 -2.381; N -1.208 0.628 -1.677; C -2.611 0.803 -1.324; C -3.535 0.410 -2.465; H 1.070 2.475 -3.419; H 1.429 1.326 -2.137; H 0.727 0.756 -3.651; H -0.703 2.693 -1.757; H -1.354 1.994 -3.225; H -2.846 0.191 -0.450; H -2.817 1.845 -1.026; H -3.344 1.002 -3.362; H -4.581 0.560 -2.185; H -3.391 -0.641 -2.721; C 2.454 -1.965 -2.956; C 1.235 -1.865 -2.054; N 1.566 -1.268 -0.767; C 2.047 -2.260 0.178; C 2.518 -1.665 1.486; H 2.858 -0.971 -3.157; H 2.191 -2.432 -3.908; H 3.246 -2.562 -2.499; H 0.473 -1.260 -2.552; H 0.792 -2.866 -1.924; H 1.293 -3.041 0.374; H 2.893 -2.778 -0.291; H 3.345 -0.974 1.325; H 2.850 -2.453 2.163; H 1.721 -1.116 1.998; C 2.938 1.826 0.449; C 1.631 2.571 0.598; N 0.567 1.745 1.136; C -0.629 2.522 1.443; C -0.507 3.274 2.759; H 2.844 0.968 -0.223; H 3.275 1.454 1.418; H 3.708 2.485 0.044; H 1.787 3.407 1.292; H 1.355 3.036 -0.364; H -0.870 3.233 0.636; H -1.488 1.848 1.517; H -1.428 3.821 2.971; H -0.323 2.576 3.578; H 0.310 3.997 2.742"}}, {"species": "Pb(NEt2)3", "name": "tris(diethylamido)lead", "formula": "C12H30N3Pb", "spin": "doublet", "⟨S²⟩_in_ωB97M-V": 0.771, "starts_relaxed": {"by the learned potential": 72, "by DFT, until clearly higher": 3}, "in_PBE0-D3(BJ)": {"bonds_to_the_centre": [{"ligand": "NEt2", "count": 2, "distances_Å": {"Pb–N": 2.319}, "bond_order": 0.58, "relaxed_force_constant_N_per_m": 48, "ligand's_intrinsic_charge_e": -0.12}, {"ligand": "NEt2", "count": 1, "distances_Å": {"Pb–N": 2.206}, "bond_order": 0.76, "relaxed_force_constant_N_per_m": 160, "ligand's_intrinsic_charge_e": -0.42}], "angles_degrees": {"N–Pb–N": [78, 90]}, "centre's_charge_e": {"intrinsic": 0.67, "Bader": 1.07}, "centre's_intrinsic_spin_population": -0.07, "dipole_moment_D": 2.05, "highest_filled_level_eV": -5.03, "orbital_gap_eV": 2.28, "zero_point_energy_kJ_per_mol": 1083.4, "entropy_at_298_K_J_per_mol_K": 685, "strongest_harmonic_infrared_bands_[cm⁻¹,km/mol]": [[1310, 119], [1348, 320], [2937, 175], [3046, 188], [3121, 144]], "atoms_Å": "Pb 0.000 0.000 0.000; C 2.218 2.649 -0.024; C 0.901 3.125 0.548; N -0.217 2.299 0.206; C -1.483 2.895 0.538; C -1.934 3.924 -0.495; H 2.161 2.564 -1.111; H 2.505 1.674 0.375; H 3.015 3.352 0.223; H 0.985 3.209 1.650; H 0.712 4.152 0.206; H -2.227 2.098 0.598; H -1.433 3.377 1.528; H -2.029 3.462 -1.479; H -2.906 4.334 -0.214; H -1.232 4.756 -0.579; C 2.388 -0.333 2.582; C 1.244 0.585 2.965; N 0.014 0.272 2.299; C -1.149 0.782 2.977; C -1.550 -0.075 4.174; H 2.145 -1.368 2.829; H 3.298 -0.054 3.116; H 2.605 -0.289 1.513; H 1.094 0.532 4.051; H 1.531 1.638 2.776; H -0.979 1.818 3.316; H -1.975 0.803 2.265; H -2.439 0.344 4.651; H -0.761 -0.126 4.926; H -1.780 -1.092 3.855; C -2.828 -0.918 -2.297; C -2.876 0.128 -1.185; N -2.196 -0.205 0.047; C -2.693 -1.387 0.717; C -4.094 -1.218 1.290; H -3.337 -0.554 -3.193; H -3.316 -1.848 -1.998; H -1.796 -1.157 -2.567; H -2.442 1.059 -1.569; H -3.932 0.369 -0.985; H -2.689 -2.286 0.077; H -2.011 -1.618 1.544; H -4.834 -1.051 0.505; H -4.129 -0.364 1.970; H -4.397 -2.112 1.841"}}, {"species": "NEt2", "name": "diethylaminyl radical", "formula": "C4H10N", "smiles": "CC[N]CC", "spin": "doublet", "⟨S²⟩_in_ωB97M-V": 0.754}], "run_times": ["search over shapes, conformers and spins, with the learned potential OrbMol-v2, 3 runs (15 to 61 atoms): 29 to 2,159 s each on 4 vCPUs (AMD EPYC, Intel Xeon).", "PBE0-D3(BJ) relaxations and vibrations, in the DFT code (61 atoms): 2,344 s on 32 vCPUs (Intel Xeon).", "single points in four functionals, with PBE0's charges and bond orders, in the DFT code (61 atoms): 817 s on 32 vCPUs (Intel Xeon).", "PBE0-D3(BJ) relaxations and vibrations, in the DFT code (46 atoms): 9,637 s on 16 vCPUs (Intel Xeon).", "single points in four functionals, with PBE0's charges and bond orders, in the DFT code (46 atoms): 809 s on 16 vCPUs (AMD EPYC).", "PBE0-D3(BJ) relaxations and vibrations, in the DFT code (15 atoms): 48 s on 4 vCPUs (AMD EPYC).", "single points in four functionals, with PBE0's charges and bond orders, in the DFT code (15 atoms): 64 s on 4 vCPUs (AMD EPYC).", "PBE0 single points without and with spin–orbit coupling, in the DFT code (61 atoms): 59 s on 32 vCPUs (Intel Xeon).", "PBE0 single points without and with spin–orbit coupling, in the DFT code (46 atoms): 433 s on 16 vCPUs (AMD EPYC).", "PBE0 single points without and with spin–orbit coupling, in the DFT code (15 atoms): 57 s on 4 vCPUs (AMD EPYC).", "PBE0-D3(BJ) single points of the two unrelaxed fragments, in the DFT code (46 atoms): 33 s on 16 vCPUs (AMD EPYC)."]}